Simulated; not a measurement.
{"formula": "BaIn2Te2S2", "space_group": "Cccm", "property": "electric field gradients and quadrupole couplings", "method": {"name": "r²SCAN+rVV10", "program": "dft", "known_error": "In our tests on 74 crystals, 83 quadrupole couplings of various elements lay typically 10% from the measured ones, and within 25% four times in five, though small ones can be far off."}, "notes": ["The gradients are for atoms at rest. Vzz is the tensor's principal value of largest size. A coupling is the size of eQVzz/h, for the isotope's tabulated quadrupole moment Q (Stone, IAEA, INDC(NDS)-0833, 2021).", "Spin–orbit coupling is left out, which can move the gradients at and beside In and Te. In our tests it moved some heavy elements' by next to nothing, and Bi's in Bi₂Se₃ by over half.", "The remaining notes are on the crystal's structure and ground state.", "The gap in r²SCAN+rVV10 is typically 20 to 30% too narrow, by our tests."], "structure": {"cell": {"a": 6.949, "b": 11.672, "c": 11.505}, "sites": [["Ba", "4a", 0, 0, 0.25], ["In", "8l", 0.015, 0.2716, 0], ["Te", "8k", 0.25, 0.25, 0.3182], ["S", "8l", 0.2159, 0.0892, 0]], "relaxed_in": "r²SCAN+rVV10", "starting_structure": "a calculated one, made by putting other elements into a structure from the Materials Project or the Crystallography Open Database and relaxing it with the learned potential PET-OMat"}, "values": {"sites": {"Ba": {"Vzz_1e21_V_per_m2": 4.25, "asymmetry": 0.64, "isotope": "137Ba", "quadrupole_coupling_size_MHz": 24.2, "highest_NQR_line_MHz": 12.9}, "In": {"Vzz_1e21_V_per_m2": -6.9, "asymmetry": 0.06, "Vzz_axis": "at 20° to its shortest bond (to S)", "isotope": "115In", "quadrupole_coupling_size_MHz": 129, "highest_NQR_line_MHz": 21.4}, "Te": {"Vzz_1e21_V_per_m2": -35.3, "asymmetry": 0.58}, "S": {"Vzz_1e21_V_per_m2": -9.5, "asymmetry": 0.49, "isotope": "33S", "quadrupole_coupling_size_MHz": 15.9, "highest_NQR_line_MHz": 8.28}}}, "ground_state": {"method": "r²SCAN+rVV10", "program": "dft", "energy_above_hull_meV_per_atom": 46, "magnetic_order": "none"}, "notes_on_the_results": {"notes": ["Among the atoms of In, Vzz lies along 2 different directions.", "By Löwdin's projections, In's p orbital along the axis of Vzz holds 0.55 electrons, and the two across it 0.53 each on average. These counts move charge from anions to cations, so they compare only between sites with like neighbours, and to about 0.03 electron. In our tests an imbalance of under 0.2 electron followed the gradient poorly."]}, "run_times": {"this_property": ["r²SCAN+rVV10 single point with electric field gradients (14 atoms, 96 k-points): 12 s on 16 vCPUs (AMD EPYC).", "r²SCAN+rVV10 single point (14 atoms, 96 k-points): 12 s on 16 vCPUs (AMD EPYC).", "Together these used 6.4 vCPU-minutes."]}}